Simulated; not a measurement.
{"subject": "Segregation of C in place of Si to the (113) twin boundary of TiSi2 (C54)", "series": ["Guests in place of Si at the (113) twin boundary of TiSi2 (C54), in which the guest changes", "C in place of Si at the grain boundaries of TiSi2 (C54), in which the boundary changes"], "method": "Plane-wave PAW r²SCAN in our DFT code, at a cutoff of 390 eV, with no spin–orbit coupling, zero-point energy or entropy. The periodic cell has 144 sites and one guest for every 0.72 nm² of the boundary, 8.3 Å from its images. Its size is fixed, and its second boundary, whose atoms are held, is 14.3 Å away. The learned potential PET-MAD proposed forms at the boundary from 69 starts. r²SCAN relaxed 7 of those forms, mostly the likeliest to be lowest. The perfect crystal, in a cell of 96 sites, was searched likewise. Throughout, the perfect crystal included, the guest replaces one Si atom. It may prefer another sort of site, which isn't compared here. A guest beside a vacancy wasn't tried, and a large one may lie lower there. Relaxations ran to 0.015 eV/Å, looser than the program's default, on 5 k-points with a Gaussian smearing of 0.25 eV. Each energy is a single point on 28 k-points, at a smearing of 0.15 eV, with a search for lower electronic states, extrapolated to no smearing. In those the program solves a few k-points and interpolates to the rest, which isn't its default, and the search's trials take a coarser mesh. The other cells' meshes are about as dense. The other methods are such single points on r²SCAN's lowest structures, scaled to their own volume of TiSi2: PBEsol (390 eV, lengths × 0.996) and RPBE (390 eV, lengths × 1.0114). Neighbours are an element's atoms up to 1.25 times as far as its nearest. A segregation energy is a form's energy less that of the guest's lowest form in the perfect crystal, so a negative one means that the boundary binds it. Whether the guest would dissolve or precipitate isn't tested.", "known_errors": "In our tests on 6 cases in conducting compounds, twice the area moved the lowest segregation energy by 0.03 eV on average (3% of the mean size, and at most 0.05 eV), and the change in the work of separation by 0.02 eV on average (2% of the mean size, and at most 0.03 eV). Harder searches on other potentials found a form over 0.05 eV lower, in the bulk or at the boundary, in 1 of 20 random cases, and on the faces in 1 of 20. The wider cells were of NiAl, RuAl and TiN, the searches were in those, ZrN and TaN, and neither had a silicide or an antisite.", "lab_check": "Too few measurements could be compared to pass or fail our segregation energies in conducting compounds. Against the only one, a loosely measured free energy in NiAl, r²SCAN bound the guest too strongly, by 438% of the measured size.", "clean_boundary": {"method": "r²SCAN", "crystal": "C54", "disorientation_deg": 68.98, "energy_J_m2": 1.369, "excess_volume_A": 0.21, "work_of_separation_J_m2": 2.84, "roomiest_hole_radius_A": 2.13, "roomiest_hole_radius_in_the_bulk_A": 1.74, "repeat_in_coincidence_cells": 1, "found_by": "A search of 7,218 trials on interatomic potentials, ranked by the learned PET-MAD, varied the grains' slide, the boundary's number of atoms and its repeat, at the crystal's composition. r²SCAN relaxed the lowest candidates, and this is the lowest of those that ended soundly, or the simplest that ties with it. Another form lies within 3% of its energy."}, "in_the_perfect_crystal": [{"form": "off its site, with one Si site left empty 1.7 Å away", "r²SCAN": {"site_without_the_guest": {"neighbours": "5 Si at a mean 2.66 Å and 5 Ti at a mean 2.67 Å", "Voronoi_volume_A3": 13.9}, "guest_off_that_site_A": 1.73, "guest_to_neighbours_A": {"Si": [1.92, 1.92, 1.93], "Ti": [2.47, 2.55, 2.57, 2.61]}, "guest_Voronoi_volume_A3": 11.7, "largest_move_of_the_host_A": 0.23, "guest_Bader_charge_e": -2.54}}], "at_the_boundary": [{"form": "off its site, 1.2 Å from the plane, with one Si site left empty 2.7 Å away", "such_places_per_nm2": 2.79, "r²SCAN": {"site_without_the_guest": {"neighbours": "5 Si at a mean 2.52 Å and 4 Ti at a mean 2.71 Å", "Voronoi_volume_A3": 13.6}, "guest_off_that_site_A": 2.73, "guest_to_neighbours_A": {"Si": [1.95, 1.95, 1.99], "Ti": [2.4, 2.45, 2.5, 2.5, 2.76]}, "guest_Voronoi_volume_A3": 9.9, "largest_move_of_the_host_A": 1.25, "guest_Bader_charge_e": -2.53, "segregation_energy_eV": -1.82}}, {"form": "off its site, 1.2 Å from the plane, with one Si site left empty 2.0 Å away", "such_places_per_nm2": 2.79, "r²SCAN": {"site_without_the_guest": {"neighbours": "5 Si at a mean 2.54 Å and 4 Ti at a mean 2.68 Å", "Voronoi_volume_A3": 13.6}, "guest_off_that_site_A": 2.04, "guest_to_neighbours_A": {"Si": [1.91, 1.93], "Ti": [2.3, 2.38, 2.45, 2.57]}, "guest_Voronoi_volume_A3": 11.2, "largest_move_of_the_host_A": 0.34, "guest_Bader_charge_e": -2.29, "segregation_energy_eV": -1.65}}, {"form": "off its site, 0.6 Å from the plane, with one Si site (the tightest) left empty 2.5 Å away", "such_places_per_nm2": 2.79, "r²SCAN": {"site_without_the_guest": {"neighbours": "5 Si at a mean 2.67 Å and 5 Ti at a mean 2.57 Å", "Voronoi_volume_A3": 13.5}, "guest_off_that_site_A": 2.54, "guest_to_neighbours_A": {"Si": [1.9, 1.96], "Ti": [2.04, 2.12, 2.23]}, "guest_Voronoi_volume_A3": 9.9, "largest_move_of_the_host_A": 0.32, "guest_Bader_charge_e": -2.34, "segregation_energy_eV": -1.63}}, {"form": "off its site, 0.5 Å from the plane, with one Si site (the roomiest) left empty 2.4 Å away", "such_places_per_nm2": 2.79, "r²SCAN": {"site_without_the_guest": {"neighbours": "7 Si at a mean 2.86 Å and 5 Ti at a mean 2.83 Å", "Voronoi_volume_A3": 15.9}, "guest_off_that_site_A": 2.37, "guest_to_neighbours_A": {"Si": [1.91], "Ti": [2.04, 2.08, 2.15]}, "guest_Voronoi_volume_A3": 11.5, "largest_move_of_the_host_A": 1.3, "guest_Bader_charge_e": -1.85, "segregation_energy_eV": -1.52}}, {"form": "off its site, 0.7 Å from the plane, with one Si site left empty 2.0 Å away", "such_places_per_nm2": 2.79, "r²SCAN": {"site_without_the_guest": {"neighbours": "4 Ti at a mean 2.56 Å and 6 Si at a mean 2.77 Å", "Voronoi_volume_A3": 14.4}, "guest_off_that_site_A": 2.03, "guest_to_neighbours_A": {"Si": [1.91, 1.95, 2.0], "Ti": [2.28, 2.37, 2.79]}, "guest_Voronoi_volume_A3": 11.8, "largest_move_of_the_host_A": 0.96, "guest_Bader_charge_e": -2.46, "segregation_energy_eV": -1.5}}, {"form": "off its site, 0.6 Å from the plane, with one Si site left empty 2.5 Å away", "such_places_per_nm2": 2.79, "r²SCAN": {"site_without_the_guest": {"neighbours": "5 Si at a mean 2.67 Å and 5 Ti at a mean 2.67 Å", "Voronoi_volume_A3": 14.1}, "guest_off_that_site_A": 2.51, "guest_to_neighbours_A": {"Si": [1.89, 1.95], "Ti": [2.06, 2.06, 2.21]}, "guest_Voronoi_volume_A3": 10.3, "largest_move_of_the_host_A": 0.26, "guest_Bader_charge_e": -2.29, "segregation_energy_eV": -1.03}}], "lowest_form": {"segregation_energy_eV": {"r²SCAN": -1.82, "PBEsol": -1.9, "RPBE": -1.64}, "agreement": "The methods agree on the sign. In r²SCAN, PBEsol and RPBE the boundary binds the guest. They span 0.26 eV, or 14% of the largest.", "second_code": "On the same structures and the relaxations' k-points, VASP's r²SCAN differs from our DFT code's by +0.010 eV, or 0.5% of the value."}, "cohesion": {"method": "The cell is parted at a weak cut, though not the weakest, by 13 Å of vacuum, with a dipole correction, and relaxed. The change in the work of separation is the guest's energy on the faces less that in its lowest form at the boundary (Rice and Wang's measure), so a positive one strengthens it and a negative one embrittles it. This is ideal brittle parting, with no plasticity, and it matters only as far as the guest gathers there. r²SCAN relaxed 6 of the potential's forms on the faces.", "lab_check": "Too few measurements could be compared to pass or fail our changes to cohesion in conducting compounds. r²SCAN had the right sign for 0 of 2 guests that mechanical tests find to strengthen NiAl's boundaries, or for 2 of 2 with the guest left where the cut finds it. No other compound was checked.", "doubts": ["Some of these results are doubtful; see the notes after them."], "with_the_guest_in_its_lowest_form_on_or_just_under_either_face": {"form": "in place of Si, 1.9 Å beneath the outermost plane of a face that ends in Si", "r²SCAN": {"site_without_the_guest": {"neighbours": "3 Si at a mean 2.60 Å and 5 Ti at a mean 2.66 Å", "Voronoi_volume_A3": 17.4}, "guest_off_that_site_A": 0.86, "guest_to_neighbours_A": {"Ti": [1.97, 2.09, 2.11, 2.23], "Si": [2.69, 2.95, 3.03]}, "guest_Voronoi_volume_A3": 14.7, "largest_move_of_the_host_A": 2.22, "guest_Bader_charge_e": -1.59, "change_in_work_function_eV": 0.13, "segregation_energy_eV": -2.57}, "change_in_work_of_separation_eV_per_guest": {"r²SCAN": -0.75, "PBEsol": -0.76, "RPBE": -0.88}, "at_this_coverage": {"r²SCAN": {"J_m2": -0.17, "percent_of_the_clean_work": -5.9}}, "agreement": "The methods agree on the sign. In r²SCAN, PBEsol and RPBE it lowers the work of this parting, which may not be the easiest. They span 0.13 eV, or 15% of the largest."}, "with_the_guest_left_where_that_cut_finds_it": {"form": "in the outermost plane of a face that ends in Si, with one Si site left empty 4.7 Å away", "r²SCAN": {"site_without_the_guest": {"neighbours": "4 Si at a mean 2.61 Å and 3 Ti at a mean 2.69 Å"}, "guest_off_that_site_A": 4.67, "guest_to_neighbours_A": {"Si": [1.79, 1.8], "Ti": [2.33, 2.35]}, "largest_move_of_the_host_A": 1.34, "guest_Bader_charge_e": -2.37, "change_in_work_function_eV": 0.1, "segregation_energy_eV": -1.88}, "change_in_work_of_separation_eV_per_guest": {"r²SCAN": -0.06, "PBEsol": 0.26, "RPBE": -0.12}, "at_this_coverage": {"r²SCAN": {"J_m2": -0.01, "percent_of_the_clean_work": -0.5}}, "agreement": "The methods disagree on the sign. In r²SCAN and RPBE it lowers the work of this parting, which isn't the easiest. In PBEsol it raises the work of this parting, which isn't the easiest. They span 0.38 eV, or 146% of the largest."}, "notes_on_the_results": {"doubts": ["A form that counts on the faces moves three or more of the host's atoms by over 0.6 Å in this narrow cell, so its energy may depend on the coverage. ", "So its faces are metastable, and the value of a guest that disturbs them is unsure by up to about 0.5 eV."]}}, "structure": {"about": "The lowest form at the boundary, relaxed in r²SCAN, in Å, from the guest outwards. The boundary is normal to z.", "cell": [[9.515, 0.0, 0.0], [3.6, 7.522, 0.0], [0.0, 0.0, 28.52]], "atoms": "C 0.00 0.00 0.00; Si -1.36 1.17 -0.77; Si -0.07 -1.95 0.09; Si 1.26 0.07 -1.53; Ti 1.05 2.16 0.08; Ti 0.12 0.19 2.44; Ti -2.30 -0.69 0.67; Ti 2.29 -0.72 0.71; Ti -1.23 -1.15 -2.19; Si -2.24 1.38 2.01; Si 2.52 1.35 2.01; Si 1.27 -2.53 2.15; Si 1.17 2.34 -2.44; Si -1.23 1.19 -3.23; Si -1.26 3.35 0.79; Si 2.26 -2.91 -0.88; Si 3.64 1.05 -0.57; Si -2.50 -2.91 -0.73; Si -3.67 0.04 -1.44; Si 1.16 -2.31 -3.03; Si -2.25 -0.93 3.24; Ti -1.22 3.51 -1.63; Ti 1.15 0.05 -4.01; Si 2.45 -0.71 3.44; Ti -3.66 2.25 0.06; Ti 3.53 -1.15 -2.21; Si -2.31 -3.13 2.06; Si -0.02 -1.91 4.13; Ti -0.93 3.16 3.21; Si 1.32 2.01 3.98; Si 3.37 3.27 0.84; Si 3.49 1.21 -3.18; Si -1.09 0.87 4.68; Si -3.58 2.33 -2.46; Si -4.71 -1.62 0.01; Si -1.20 -1.10 -4.77; Si -3.56 -2.30 -3.01; Ti 3.52 3.48 -1.62; Si -1.28 -3.39 -3.78; Ti -3.60 0.06 -4.00; Ti 4.83 0.19 2.48; Ti -0.02 2.96 -4.60; Si -3.46 2.06 3.94; Ti 1.29 -0.20 5.56; Ti 3.71 3.14 3.29; Si 3.56 -1.10 -4.78; Si 1.11 -2.22 -5.56; Si 3.73 0.92 4.74; Si 2.39 1.79 -5.37; Si -2.38 1.80 -5.39; Ti -2.27 -3.12 4.83; Si -0.06 0.69 -6.15; Ti 2.45 -3.08 4.82; Ti -3.42 -0.20 5.49; Si -4.60 -1.98 4.21; Si -1.07 -1.38 6.33; Si -5.75 -2.33 2.20; Si -1.05 3.23 5.72; Si 1.27 2.16 6.49; Si -3.65 -2.21 -5.54; Ti 4.73 2.95 -4.60; Ti -1.24 -3.37 -6.34; Ti 2.35 -0.49 -6.94; Ti -2.40 -0.49 -6.94; Ti -1.09 1.01 7.26; Si 3.69 -1.36 6.30; Si 1.25 -2.44 7.05; Si 3.72 3.27 5.76; Si -3.48 2.15 6.48; Si 0.01 3.00 -7.15; Si 4.70 0.68 -6.15; Si -6.03 -3.40 -3.80; Si -0.01 -1.64 -7.73; Si 1.31 -0.13 8.09; Ti 3.67 1.01 7.28; Si -3.50 -2.46 7.04; Si 2.35 1.88 -7.87; Si -2.41 1.87 -7.88; Ti -1.11 -3.59 7.87; Ti -0.04 0.71 -8.69; Si -3.45 -0.14 8.06; Si -1.15 -1.22 8.84; Si 0.13 2.78 8.65; Si 4.76 2.99 -7.15; Si -4.76 -1.64 -7.73; Si 2.31 -2.74 -8.51; Si -2.44 -2.74 -8.51; Ti -6.00 -3.37 -6.35; Si 3.61 -1.23 8.83; Si 2.36 -0.39 -9.49; Si -2.40 -0.39 -9.49; Si -2.32 1.67 9.39; Si 2.43 1.68 9.41; Ti 4.71 0.71 -8.69; Ti 1.25 -2.38 9.61; Ti -1.18 3.59 -9.35; Ti 0.07 0.54 10.23; Si 4.90 2.78 8.65; Si -0.03 -1.57 -10.24; Si 1.23 2.45 -10.00; Ti -5.86 -3.60 7.85; Ti -3.50 -2.38 9.61; Ti 3.57 3.58 -9.35; Si -3.53 2.45 -10.00; Si -1.21 1.38 -10.88; Si -1.10 -3.53 10.41; Si -2.28 -0.62 11.03; Ti 4.83 0.54 10.22; Si 2.48 -0.62 11.03; Si -4.79 -1.57 -10.25; Si 3.55 1.38 -10.88; Si 0.04 2.92 11.17; Ti 2.30 -2.73 -11.06; Ti -2.46 -2.73 -11.06; Ti 1.18 0.12 -11.70; Si 0.02 -1.71 11.75; Ti -3.57 0.12 -11.70; Ti -2.30 1.74 11.94; Si -1.22 -0.78 -12.22; Ti 2.46 1.74 11.95; Si -5.86 -3.53 10.40; Si 4.79 2.91 11.17; Si -1.14 3.63 -12.03; Si 1.30 2.54 -12.40; Si 3.54 -0.78 -12.22; Si -4.74 -1.71 11.74; Si 0.07 0.56 12.80; Ti -2.34 -2.81 12.56; Si 3.62 3.63 -12.03; Ti 2.42 -2.81 12.55; Si -3.46 2.54 -12.40; Ti -1.15 1.43 -13.52; Si 4.83 0.56 12.80; Si -1.15 3.56 13.34; Si 2.30 -0.38 13.71; Si -2.46 -0.38 13.71; Si -2.36 -2.58 -13.52; Si 2.39 -2.58 -13.52; Ti 3.60 1.43 -13.52; Si 1.09 2.50 13.86; Si 3.61 3.56 13.34; Ti 0.05 -1.63 -14.22; Ti -4.71 -1.63 -14.22; Si 5.85 2.50 13.86"}, "run_times": ["relaxations with the learned potential PET-MAD, which propose the guest's sites, 3 runs (96 to 144 atoms): 109 to 431 s each on 16 vCPUs (AMD EPYC, Intel Xeon).", "r²SCAN relaxation in our DFT code, 32 runs (96 to 144 atoms): 55 to 2,781 s each on 8 vCPUs (AMD EPYC, Intel Xeon).", "r²SCAN single point, with a search for lower electronic states, in our DFT code, 2 runs (96 atoms): 425 to 1,878 s each on 8 vCPUs (AMD EPYC, Intel Xeon).", "PBEsol stresses of the perfect crystal, for its lattice, in our DFT code (6 atoms): 76 s on 16 vCPUs (AMD EPYC).", "PBEsol single point, with a search for lower electronic states, in our DFT code, 2 runs (96 atoms): 196 to 518 s each on 8 vCPUs (AMD EPYC, Intel Xeon).", "RPBE stresses of the perfect crystal, for its lattice, in our DFT code (6 atoms): 59 s on 16 vCPUs (AMD EPYC).", "RPBE single point, with a search for lower electronic states, in our DFT code, 2 runs (96 atoms): 189 to 247 s each on 8 vCPUs (AMD EPYC).", "r²SCAN single point, with a search for lower electronic states, in our DFT code, 4 runs (144 atoms): 30 to 66 s each on one H200.", "r²SCAN single point, with a search for lower electronic states, in our DFT code, 6 runs (144 atoms): 303 to 590 s each on 16 vCPUs (AMD EPYC, Intel Xeon).", "PBEsol single point, with a search for lower electronic states, in our DFT code, 4 runs (144 atoms): 247 to 528 s each on 16 vCPUs (AMD EPYC, Intel Xeon).", "RPBE single point, with a search for lower electronic states, in our DFT code, 4 runs (144 atoms): 179 to 440 s each on 16 vCPUs (AMD EPYC).", "PBEsol single point, with a search for lower electronic states, in our DFT code (144 atoms): 31 s on one H200.", "RPBE single point, with a search for lower electronic states, in our DFT code (144 atoms): 28 s on one H200."]}